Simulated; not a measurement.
{"formula": "RuP2", "space_group": "Pnnm", "property": "point defect", "of": {"defect": "O on P's site"}, "method": {"name": "DD-RSH-CAM supercell at one k-point, with the atoms held where r²SCAN left them after a search in PBEsol, and corrected for its size", "program": "VASP 6.6.1, with our DFT code for the band gap and the permittivities, and pydefect 0.10.1 for the correction", "known_error": "Seventeen donors' levels were 0.19 eV from measured ones on average, but the six deeper than 0.1 eV were 0.4 off and the worst 1.7."}, "notes": ["Charges from +1 to −3 were calculated, in a supercell of 48 atoms whose images lie 9.7 Å apart. There, at one mean-value k-point, away from Γ, VASP relaxed 18 defect structures with PBEsol, and then, with r²SCAN, the best at each charge that the defect held. A relaxation stops, often at its first step in the second functional, once it is predicted to gain under 4 meV more in the first or 8 meV in the second, and that gain is counted. One that runs out of steps may have up to 50 meV left. The size correction (after Kumagai and Oba) uses a static permittivity of 26 to 33 by axis.", "VASP then ran DD-RSH-CAM on three of the defect's structures and on the perfect cell, with the atoms held. Those are the states that were stable in r²SCAN or might become so, and the hybrid hasn't tested any other charge. The valence-band top is the perfect cell's highest level, moved by r²SCAN's step from its k-point to the true top, and the gap of 0.8 eV is DD-RSH-CAM's by our DFT code. DD-RSH-CAM's share of exact exchange falls from 100% at short range to 6% at long range, which is the inverse of the crystal's electronic permittivity, and is half way between at 0.3 Å. Where a band edge is made of d levels whose shell isn't full, DD-RSH-CAM's gap can be far too wide: by 1 to 3 eV in the monoxides from MnO to NiO (Liu et al., 2020, J. Phys.: Condens. Matter 32, 015502). In our tests it is 0.7 eV too wide in TiO₂, whose shell is empty, and in LiCoO₂, whose cobalt has no moment, it is 6.5 eV where HSE06 gives 4.2.", "Only the nearest neighbours are listed, so longer bonds may be left out."], "caution": "Some of these results are doubtful; see the notes after them.", "values": {"host_band_gap_eV": 0.83}, "structure": {"cell": {"a": 5.116, "b": 5.902, "c": 2.896}, "sites": [["Ru", "2a", 0, 0, 0], ["P", "4g", 0.1628, 0.3736, 0]], "relaxed_in": "r²SCAN", "starting_structure": "a measured one from the Crystallography Open Database"}, "ground_state": {"method": "r²SCAN", "program": "our DFT code", "energy_above_hull_meV_per_atom": 0, "magnetic_order": "none"}, "notes_on_the_results": {"notes": ["As the Fermi level rises through the gap, the defect's charge seems to go from +1 to −1. (+1/−1) isn't settled: at a charge of 0, not every starting structure settled in the search for a distortion that traps its electron. Whatever that state's energy, the charges +1 and −1 cross 0.69 eV above the valence-band top and 0.15 eV below the conduction-band bottom, so the donor level is at least that deep. The charge of −1 may not be stable at all, since the state at a charge of 0 may lie lower.", "Counting from the valence-band top, the study from r²SCAN's energies, in HSE06's gap of 1.1 eV, has (+1/−1) unsettled at 0.82 eV. Not all of that study's levels are settled.", "At a charge of +1, it has 1 P at 1.74 Å and 2 Ru at 2.27 Å, where P had 1 P at 2.24 Å and 3 Ru at 2.37 Å (of which 1 Ru is now 2.76 Å away), and lies 0.4 Å off the site. At a charge of −1, it has 1 P at 1.64 Å and 1 Ru at 2.48 Å, where P had 1 P at 2.24 Å and 3 Ru at 2.37 Å (of which 2 Ru are now 2.62 to 2.69 Å away), and lies 0.4 Å off the site.", "At a charge of −1, DD-RSH-CAM leaves a force of 0.9 eV/Å, net of any in the perfect cell, on an atom, so that state might gain up to some tenths of an eV by relaxing.", "Not every starting structure settled in the search for a distortion that traps an electron at a charge of +1, so a lower state at a charge of 0 may have been missed.", "The remaining notes are on the crystal's structure and ground state.", "At its size, the gap in r²SCAN is typically 20 to 40% too narrow, by our tests, and can be under half the real one."]}, "run_times": {"this_property": ["Our DFT code, r²SCAN DFPT permittivity and Born charges with their ground state (6 atoms, 270 k-points, further k-points of its own for the field's response): 14 s on 16 vCPUs (AMD EPYC).", "Our DFT code, RPA@r²SCAN dielectric matrix at one q-point with its ground state (6 atoms, 4 k-points, 785 empty bands, 150 eV screening cutoff): 12 s on 4 vCPUs (Intel Xeon).", "Our DFT code, DD-RSH-CAM single point (6 atoms, 250 k-points): 18 s on 16 vCPUs (AMD EPYC).", "Our DFT code, DD-RSH-CAM's screened stand-in single point with band energies (6 atoms, 250 k-points, bands at 5 k-points): 2.2 min on 16 vCPUs (AMD EPYC).", "Our DFT code, r²SCAN single point (6 atoms, 108 k-points): 4 s on 4 vCPUs (AMD EPYC).", "Our DFT code, HSE06 single point with band energies (6 atoms, 250 k-points, bands at 5 k-points): 52 s on 16 vCPUs (AMD EPYC).", "Our DFT code, r²SCAN single point with band energies (6 atoms, 250 k-points, bands at 4 k-points): 5 s on 4 vCPUs (AMD EPYC).", "Our DFT code, r²SCAN DFPT Γ-point phonons, permittivity and Born charges with their ground state (6 atoms, 270 k-points, further k-points of its own for the field's response): 18 s on 16 vCPUs (AMD EPYC).", "pydefect, finite-size charge corrections, 22 runs: 2 to 5 s each on 4 vCPUs, summing to 59 s.", "Its runs, timed or not, include those on the perfect crystal, and the semilocal search for the defect's structures."]}}